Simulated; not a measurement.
{"formula": "FeGeO3", "space_group": "C2/c", "property": "electric field gradients and quadrupole couplings", "method": {"name": "r²SCAN+U (U = 2.5 eV on Fe)", "program": "dft", "known_error": "In our tests on 74 crystals, none a known magnet or with a U, 83 quadrupole couplings lay typically 10% from the measured ones, but small ones can be far off, and in four salts with nearly degenerate d orbitals Fe's Mössbauer splittings were mostly 1.6 to 3 times too large."}, "notes": ["The gradients are for atoms at rest. Vzz is the tensor's principal value of largest size. A coupling is the size of eQVzz/h, for the isotope's tabulated quadrupole moment Q (Stone, IAEA, INDC(NDS)-0833, 2021). A site's number counts its element's sites in the structure's order.", "The gradients are those of the magnetic state, whose order, uneven filling of the orbitals or slight distortion can give a site a gradient or an asymmetry that the structure's symmetry forbids. Where it makes a site's atoms differ, the largest is given. An NQR line leaves out the hyperfine field of that order, which would split it.", "The remaining notes are on the crystal's structure and ground state.", "In our tests on oxides, the gap in r²SCAN with a U missed measured ones by 0.5 eV on average, and was about as often too wide as too narrow.", "r²SCAN+U can choose the wrong magnetic order, or give one to a crystal that really has none."], "caution": "Some of these results are doubtful; see the notes after them.", "structure": {"cell": {"a": 9.823, "b": 9.163, "c": 5.211, "beta": 101.79}, "sites": [["Fe", "4e", 0, 0.0914, 0.25], ["Fe", "4e", 0, 0.7294, 0.25], ["Ge", "8f", 0.1994, 0.4078, 0.2834], ["O", "8f", 0.1159, 0.2596, 0.1186], ["O", "8f", 0.1195, 0.09, 0.6415], ["O", "8f", 0.1413, 0.4346, 0.5851]], "relaxed_in": "r²SCAN+U (U = 2.5 eV on Fe)", "starting_structure": "a measured one from the Crystallography Open Database"}, "values": {"sites": {"Fe1": {"Vzz_1e21_V_per_m2": 19.1, "asymmetry": 0.23}, "Fe2": {"Vzz_1e21_V_per_m2": 13.1, "asymmetry": 0.01}, "Ge": {"Vzz_1e21_V_per_m2": -9.5, "asymmetry": 0.37, "isotope": "73Ge", "quadrupole_coupling_size_MHz": 45.0, "highest_NQR_line_MHz": 7.42}, "O1": {"Vzz_1e21_V_per_m2": 10.6, "asymmetry": 0.5, "Vzz_axis": "towards a neighbouring Ge", "isotope": "17O", "quadrupole_coupling_size_MHz": 6.54, "highest_NQR_line_MHz": 1.88}, "O2": {"Vzz_1e21_V_per_m2": 9.45, "asymmetry": 0.19, "Vzz_axis": "towards a neighbouring Ge", "isotope": "17O", "quadrupole_coupling_size_MHz": 5.85, "highest_NQR_line_MHz": 1.74}, "O3": {"Vzz_1e21_V_per_m2": -11.0, "asymmetry": 0.83, "Vzz_axis": "at 88° to its shortest bond (to Ge)", "isotope": "17O", "quadrupole_coupling_size_MHz": 6.78, "highest_NQR_line_MHz": 1.84}}}, "ground_state": {"method": "r²SCAN+U", "program": "dft", "energy_above_hull_meV_per_atom": 8, "magnetic_order": "antiferromagnetic"}, "notes_on_the_results": {"notes": ["By Löwdin's projections, O1's p orbital along the axis of Vzz holds 1.56 electrons, and the two across it 1.81 each on average; O2's p orbital along the axis of Vzz holds 1.57 electrons, and the two across it 1.80 each on average; O3's p orbital along the axis of Vzz holds 1.86 electrons, and the two across it 1.62 each on average. These counts move charge from anions to cations, so they compare only between sites with like neighbours, and to about 0.03 electron. In our tests such counts followed large changes of a gradient, but not always those of about 10%.", "Where the asymmetry is near 1, Vzz's sign and axis say little.", "The remaining notes are on the crystal's structure and ground state.", "The electrons with a U may settle in several states, and this is the lowest that a search found in this cell."]}, "run_times": {"this_property": ["r²SCAN+U single point with electric field gradients (40 atoms, 90 k-points, spin-polarised): 37 s on 16 vCPUs (AMD EPYC).", "r²SCAN+U single point (40 atoms, 90 k-points, spin-polarised): 59 s on 16 vCPUs (AMD EPYC).", "Together these used 26 vCPU-minutes."]}}